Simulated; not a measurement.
{"formula": "AlPSe3S", "space_group": "P1", "property": "surface energy and band edges", "of": {"face": "(0 2 1)", "terminations": ["half a plane of Se, with AlP at 1.37 Å beneath it as cut", "half a plane of Se, with SeS at 0.32 Å beneath it as cut"]}, "method": {"name": "r²SCAN+rVV10 on a slab", "program": "dft"}, "notes": ["The cut leaves half of one plane on each side, and a face that ends in a whole plane can have very different values.", "The cut breaks 1.9 Al–Se (2.40 Å) and 1.9 P–Se (2.22 Å) bonds per nm², for the two new faces together.", "The slab's two sides differ, so its energy and stress are their means, and any pair of numbers is in the order of the terminations.", "The slab is bare and stoichiometric. A learned potential (PET-OMat) chose its cut.", "The remaining notes are on the crystal's structure and ground state.", "The gap in r²SCAN+rVV10 is typically 20 to 30% too narrow, by our tests."], "caution": "Some of these results are doubtful; see the notes after them.", "values": {"mean_surface_energy_J_per_m2": null, "ionisation_energy_eV": null, "electron_affinity_eV": null}, "structure": {"cell": {"a": 5.7, "b": 5.774, "c": 6.051, "alpha": 61.62, "beta": 62.75, "gamma": 89.98}, "sites": [["Al", "1a", 0, 0, 0], ["P", "1a", 0.7588, 0.2481, 0.5092], ["Se", "1a", 0.1212, 0.1493, 0.2516], ["Se", "1a", 0.4078, 0.8826, 0.7619], ["Se", "1a", 0.6384, 0.5944, 0.2527], ["S", "1a", 0.8559, 0.345, 0.7494]], "relaxed_in": "r²SCAN+rVV10", "starting_structure": "a calculated one from the Open Quantum Materials Database", "slab": {"atoms": 42, "thickness_A": 20.2, "surface_cell": {"a": 5.7, "b": 9.09, "gamma": 89.0}}}, "ground_state": {"method": "r²SCAN+rVV10", "program": "dft", "energy_above_hull_meV_per_atom": 10, "magnetic_order": "none"}, "notes_on_the_results": {"notes": ["As cut, the slab has an electric field inside, from a polar cut or from charge that passes between its sides, and it wasn't relaxed. Another termination of this face needn't have one. Such a field tilts a slab's levels, and makes its energy depend on its thickness. So its figures are unreliable, and none is given as a value."], "on_the_method": {"known_error": "None applies, since it gives no value."}}, "run_times": {"this_property": ["The learned potential PET-OMat, first guess at the structure, which DFT may not use (6 atoms): 9 s on 4 vCPUs (Intel Xeon).", "The learned potential PET-OMat, screening and relaxations of candidate slabs, 6 runs (at most 128 atoms): from 61 s (1 face) to 2.6 min (12 faces) on 16 vCPUs, summing to 9.4 min.", "r²SCAN+rVV10 single point, 39 runs: from 6 s (12 atoms, 64 k-points) to 4.8 min (84 atoms, 36 k-points, cell with vacuum) on 16 vCPUs, summing to 38 min.", "r²SCAN+rVV10 single point, 7 runs: from 10 s (6 atoms, 96 k-points) to 16 s (12 atoms, 54 k-points) on 4 vCPUs (AMD EPYC), summing to 80 s.", "r²SCAN+rVV10 relaxation in a fixed cell, 6 runs (cell with vacuum): from 26 s (30 atoms, 6 k-points, 8 steps) to 64 s (48 atoms, 4 k-points, 8 steps) on 16 vCPUs (AMD EPYC), summing to 4.3 min.", "r²SCAN+rVV10 single point with band energies, 3 runs (cell with vacuum): from 68 s (42 atoms, 12 k-points, bands at 22 k-points) to 2.2 min (72 atoms, 9 k-points, bands at 20 k-points) on 16 vCPUs (AMD EPYC), summing to 4.7 min.", "r²SCAN+rVV10 single point with band energies, 2 runs (6 atoms, bands at 1 k-point): 8 s (48 k-points) and 10 s (4×4×4 k-mesh) on 4 vCPUs (AMD EPYC).", "HSE06 single point with band energies (6 atoms, 4×4×4 k-mesh, bands at 2 k-points): 15 s on 16 vCPUs (AMD EPYC).", "HSE06 single point, 3 runs (cell with vacuum): from 44 s (30 atoms, 4 k-points) to 87 s (48 atoms, 4 k-points) on 16 vCPUs (AMD EPYC), summing to 3.3 min.", "Together these used 16 vCPU-hours.", "These runs were for 12 cuts of its faces together."]}}